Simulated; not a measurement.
{"formula": "CaGa2I8", "space_group": "C2/m", "property": "effective masses", "method": {"name": "r²SCAN+rVV10 without spin–orbit coupling or phonons, as the bare bands' conductivity masses, averaged over each edge's carriers at 300 K", "program": "The DFT code and BoltzTraP2 26.3.1", "known_error": "In our tests against HSE06 with spin–orbit coupling, r²SCAN's mean masses were 8% off for the electrons of 12 semiconductors and 13% off for the holes of nine, which were mostly too light."}, "notes": ["A carrier's mass is the harmonic mean over directions.", "The distance to the next band is the least at one k-point, among the states within 0.1 eV of the edge.", "Spin–orbit coupling on its heavy atoms can change the masses markedly.", "Coordinates of k are in the reciprocal axes of the conventional cell.", "The remaining notes are on the crystal's structure and ground state.", "The gap of a halide in r²SCAN+rVV10 is typically 25 to 35% too narrow, by our tests.", "With spin–orbit coupling a gap in r²SCAN+rVV10 is usually too narrow, so it needn't be nearer the real one than the gap without."], "caution": "Some of these results are doubtful; see the notes after them.", "values": {"electron_mass_mₑ": 0.66, "electron_masses_by_direction_mₑ": {"normal to the bc plane": 0.39, "along b": 0.78, "along c": 1.6}, "electron_density_of_states_mass_mₑ": 0.76, "effective_density_of_conduction_states_at_300_K_per_cm3": 1.7e+19, "conduction_bottom_at": "zone-boundary point k = (0, 0, 0.5)", "distance_to_the_next_conduction_band_eV": 0.49, "hole_mass_mₑ": 2.6, "hole_masses_by_direction_mₑ": {"at 18° from the normal to the bc plane": 1.6, "at 18° from c": 3.3, "along b": 4.2}, "hole_density_of_states_mass_mₑ": 6.3, "effective_density_of_valence_states_at_300_K_per_cm3": 4e+20, "valence_top_at": "near k = (0.09, 0, −0.31)", "distance_to_the_next_valence_band_eV": 0.0}, "structure": {"cell": {"a": 13.58, "b": 10.096, "c": 6.968, "beta": 97.17}, "sites": [["Ca", "2a", 0, 0, 0], ["Ga", "4i", 0.1998, 0, 0.6535], ["I", "4i", 0.1971, 0, 0.2828], ["I", "4i", 0.3803, 0, 0.7932], ["I", "8j", 0.1041, 0.2041, 0.7575]], "relaxed_in": "r²SCAN+rVV10", "starting_structure": "a calculated one from the Open Quantum Materials Database"}, "ground_state": {"method": "r²SCAN+rVV10", "program": "dft", "energy_above_hull_meV_per_atom": 9, "magnetic_order": "none"}, "notes_on_the_results": {"notes": ["HSE06 puts the valence top at Γ, so the holes' masses may differ from these.", "With spin–orbit coupling the valence top is at Γ, so the holes' masses may differ from these."]}, "run_times": {"this_property": ["r²SCAN+rVV10 single point with band energies, 6 runs (11 atoms, 24 k-points): from 15 s (bands at 37 k-points) to 41 s (bands at 320 k-points) on 16 vCPUs (Intel Xeon), summing to 3.0 min.", "r²SCAN+rVV10 single point with band energies (11 atoms, 24 k-points, bands at 1 k-point): 15 s on 4 vCPUs (Intel Xeon).", "BoltzTraP2, band interpolation and Boltzmann transport (11 atoms, 8 bands, 644 irreducible k-points): 20 s on 4 vCPUs (Intel Xeon).", "Together these used 50 vCPU-minutes."]}}